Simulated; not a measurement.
{"formula": "GaSiP3", "space_group": "Pnma", "property": "electric field gradients and quadrupole couplings", "method": {"name": "r²SCAN", "program": "dft", "known_error": "These runs use's own PAW data, which differ from the ground state's."}, "notes": ["The gradients are for atoms at rest. Vzz is the tensor's principal value of largest size. A coupling is the size of eQVzz/h, for the isotope's tabulated quadrupole moment Q (Stone, IAEA, INDC(NDS)-0833, 2021). A site's number counts its element's sites in the structure's order."], "caution": "Some of these results are doubtful; see the notes after them.", "values": {"sites": {"Ga": {"Vzz_1e21_V_per_m2": -7.89, "asymmetry": 0.12, "Vzz_axis": "towards a neighbouring P", "isotope": "69Ga", "quadrupole_coupling_size_MHz": 32.6, "highest_NQR_line_MHz": 16.3}, "Si": {"Vzz_1e21_V_per_m2": -0.56, "asymmetry": 0.48}, "P1": {"Vzz_1e21_V_per_m2": 3.99, "asymmetry": 0.29}, "P2": {"Vzz_1e21_V_per_m2": 5.16, "asymmetry": 0.94}}}, "structure": {"cell": {"a": 5.83, "b": 9.997, "c": 6.263}, "sites": [["Ga", "4a", 0, 0, 0], ["Si", "4c", 0.0047, 0.25, 0.4286], ["P", "4c", 0.1165, 0.25, 0.0873], ["P", "8d", 0.1089, 0.0608, 0.6013]], "relaxed_in": "r²SCAN", "starting_structure": "a calculated one from the Alexandria database"}, "ground_state": {"method": "r²SCAN", "program": "dft", "energy_above_hull_meV_per_atom": 103, "magnetic_order": "none"}, "notes_on_the_results": {"notes": ["Among the atoms of Ga, Vzz lies along 4 different directions.", "By Löwdin's projections in the DFT code, Ga's p orbital along the axis of Vzz holds 0.67 electrons, and the two across it 0.62 each on average. These counts move charge from anions to cations, so they compare only between sites with like neighbours, and to about 0.03 electron. In our tests an imbalance of under 0.2 electron followed the gradient poorly.", "At Si, P1 and P2, a coarser mesh of k-points may change the gradient by up to a quarter, or by 0.04 × 10²¹ V/m² where it is small.", "Where the asymmetry is near 1, Vzz's sign and axis say little.", "The remaining notes are on the crystal's structure and ground state.", "The ground state's bands, in r²SCAN, touch or overlap only slightly, and that functional can close a real gap."]}, "run_times": {"this_property": ["r²SCAN single point with electric field gradients (20 atoms, 540 k-points): 79 s on 4 vCPUs (Intel Xeon).", "r²SCAN single point with electric field gradients on a coarser k-mesh as a check (20 atoms, 252 k-points): 49 s on 4 vCPUs (Intel Xeon).", "r²SCAN single point (20 atoms, 96 k-points): 31 s on 4 vCPUs (AMD EPYC).", "Together these used 11 vCPU-minutes."]}}